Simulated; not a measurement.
{"formula": "YbNi2", "space_group": "Fd-3m", "property": "magnetic ground state among collinear orders", "method": {"name": "r²SCAN", "program": "dft", "known_error": "On metals of V to Ni other than oxides and halides in our tests, it told rightly whether a magnet has a net moment or is an antiferromagnet in 82 of 96, made strong magnets' net moments 14% too large on average, and gave moments to 13 of 22 that have no magnetic order."}, "notes": ["The moments are spins alone, and a site's is that within a sphere whose radius is about 0.4 of its atom's shortest bond.", "The values with spin–orbit coupling rest on a further run, with no atom moved and the spins started along c. All the others leave it out.", "Moments that are too large can reverse the polarisation's sign, as they do in iron.", "r²SCAN binds trivalent Yb too weakly, by about 0.6 eV for each Yb atom beyond its usual error, and divalent YbCl₂ by 0.4, in our tests against measurement. It also puts Yb's filled 4f levels too high, which narrows the gap of a compound of divalent Yb or closes it.", "In our tests r²SCAN made most magnetic metals' net moments too large, a few by over half. A weak moment can be several times too large, and even a large one may not be real."], "caution": "Some of these results are doubtful; see the notes after them.", "structure": {"origin_choice": 2, "cell": {"a": 7.051}, "sites": [["Yb", "8a", 0.125, 0.125, 0.125], ["Ni", "16d", 0.5, 0.5, 0.5]], "relaxed_in": "r²SCAN", "starting_structure": "a measured one from the Crystallography Open Database"}, "values": {"magnetic_order": "ferromagnetic", "kind_of_order_is_decided_in_this_method": true, "net_moment_μB_per_formula_unit": 0.63, "magnetisation_T": 0.17, "site_moments_μB": {"Yb": 0.2, "Ni": 0.27}, "spin_polarisation_at_fermi_level_percent": -70, "with_spin_orbit": {"sizes_of_spin_moments_μB": {"Yb": 0.2, "Ni": 0.25}, "net_spin_moment_μB_per_formula_unit": 0.59}, "without_it_on_the_same_k_points": {"sizes_of_spin_moments_μB": {"Yb": 0.2, "Ni": 0.28}, "net_spin_moment_μB_per_formula_unit": 0.65}, "list_of_orders": [{"order": "parallel spins", "energy_meV_per_magnetic_atom": 0}, {"order": "spins opposed in 2/3 of the Yb–Yb pairs at 4.99 Å (0.3 μB on only half of the Yb and no moment on Ni)", "energy_meV_per_magnetic_atom": 3.8}, {"order": "no moments", "energy_meV_per_magnetic_atom": 3.9}, {"order": "spins opposed in 1/4 of the Yb–Yb pairs at 3.05 Å and half at 4.99 Å (no moment on Ni)", "energy_meV_per_magnetic_atom": 3.9}]}, "measured": ["The measured magnetic order of its Yb atoms is ferromagnetic, down to 2 K, by magnetic susceptibility, on a polycrystal (Olicón et al., arXiv:1806.08881, 2018).", "A real order can be non-collinear, or repeat over a longer distance than any of the few arrangements that are calculated."], "ground_state": {"method": "r²SCAN", "program": "dft", "energy_above_hull_meV_per_atom": 0}, "notes_on_the_results": {"notes": ["By their coarse meshes of k-points, the list's energies can be several meV off.", "The polarisation is averaged over about 0.1 eV, and is negative since it favours the minority spin.", "Learned potentials relaxed some other structures of this formula and put them higher, and DFT didn't calculate them, so one may still be lower.", "DFT often gives a metal weak moments that the real one lacks, so this one's may not be real.", "This is the lowest state found from six collinear starts. The list's distances and energies, per Yb or Ni atom, are from rougher runs with fewer k-points, on the structure relaxed from parallel spins. With the full k-points, and relaxed only where that promised a gain, the best other state lies 4.7 meV per Yb or Ni atom higher.", "Spin–orbit coupling takes the ground state's density of states at the Fermi level from 1.66 to 2.73 per eV per atom. So large a change may come from a sharp peak, and is then unreliable."]}}